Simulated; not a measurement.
{"formula": "Co3(PO4)4", "space_group": "P2_1/c", "property": "refractive index and optical absorption", "method": {"name": "r²SCAN+U by independent particles, moved to HSE06's gap, without excitons, local fields, phonons or spin–orbit coupling", "program": "dft", "known_error": "We have no test on magnets, and in our tests on 54 other crystals with direct gaps over 1.2 eV, it missed the refractive index measured below the gap by 3% on average."}, "notes": ["HSE06 can hold up moments and open a false gap in a compound that is really a metal, as many with one d electron or a mixed valence are.", "The onsets share the error of HSE06's gap. In our tests on 44 magnetic insulators of 3d metals, HSE06 missed the measured gap, mostly an edge of absorption, by 0.7 eV on average, and was usually too wide.", "The remaining notes are on the crystal's structure and ground state.", "In our tests on oxides, the gap in r²SCAN with a U missed measured ones by 0.5 eV on average, and was about as often too wide as too narrow.", "r²SCAN+U can choose the wrong magnetic order, or give one to a crystal that really has none."], "caution": "Some of these results are doubtful; see the notes after them.", "structure": {"cell": {"a": 8.049, "b": 5.093, "c": 15.728, "beta": 111.14}, "sites": [["Co", "2a", 0, 0, 0], ["Co", "4e", 0.3182, 0.1257, 0.2968], ["P", "4e", 0.029, 0.0152, 0.6453], ["P", "4e", 0.4294, 0.0801, 0.1195], ["O", "4e", 0.0409, 0.7432, 0.9221], ["O", "4e", 0.0596, 0.7222, 0.0941], ["O", "4e", 0.1117, 0.0344, 0.3116], ["O", "4e", 0.2057, 0.0736, 0.7213], ["O", "4e", 0.258, 0.112, 0.0394], ["O", "4e", 0.4017, 0.0135, 0.2088], ["O", "4e", 0.454, 0.1452, 0.8946], ["O", "4e", 0.4562, 0.6741, 0.8752]], "relaxed_in": "r²SCAN+U (U = 2.3 eV on Co)", "starting_structure": "a calculated one from the Alexandria database"}, "values": {"refractive_index_at_long_wavelengths": 2.7, "electronic_permittivity": 7.29, "refractive_index_at_589_nm": 2.37, "refractive_index_at_589_nm_by_polarisation": {"nearly perpendicular to the ab plane": 1.22, "at 10° from a": 2.4, "along b": 3.16}, "birefringence_at_long_wavelengths": 0.324, "birefringence_at_589_nm": 1.94, "abbe_number": null, "onset_of_direct_absorption_at_1_per_μm_eV": 0.9, "onset_above_band_gap_eV": 0.31, "onset_of_direct_absorption_at_10_per_μm_eV": 1.1, "direct_absorption_at_589_nm_per_μm": 14, "efficiency_of_an_ideal_solar_cell_0.5_μm_thick_by_direct_absorption_percent": 15.4}, "ground_state": {"method": "r²SCAN+U", "program": "dft", "energy_above_hull_meV_per_atom": 183, "magnetic_order": "antiferromagnetic", "kind_of_order_is_decided_in_this_method": false}, "notes_on_the_results": {"notes": ["Every transition is moved up by 0.60 eV, which makes the least direct gap 0.90 eV, as in HSE06. The band gap in HSE06 is 0.59 eV, and without phonons nothing is absorbed between the two.", "The transition across r²SCAN+U's least direct gap is weak: its Kane energy 2|p|²/m is 0.01 eV, as a mean over polarisations. Several states lie at each end, and the Kane energy is summed over those at one end. No transition at that point up to 3.0 eV higher has a mean Kane energy of 1 eV.", "The polarisations' onsets lie close together: their spread, from where one reaches 1 per μm to where all do, is 0.01 eV.", "Up to 8 eV, the mean ε₂, smoothed by 0.1 eV, has peaks of 8.1 at 1.2 eV, 6.5 at 2.6 eV and 1.6 at 4.4 eV.", "Light of 589 nm lies above the direct gap, so the index there is the real part of a complex one, which we haven't tested and which can change fast with the wavelength. The mean index rises by 0.3102 from 656 to 486 nm, for an Abbe number of 4.4, which doesn't count, since the crystal absorbs at or near those wavelengths.", "Sunlight (AM1.5G) offers 62.5 mA/cm² above the band gap of 0.59 eV, of which a film 500 nm thick on a mirror, with no reflection at its front, absorbs 52.1 by direct transitions. With only the radiative loss of a perfect absorber with that gap, a film's efficiency would be 15.4%. That is as uncertain as the absorption near the edge.", "The shift exceeds the gap that it corrects, so the strength of the absorption near the edge is uncertain. Where that absorption is strong, the index is uncertain too, even at long wavelengths. In a magnet one shift for all transitions is crude, and those within an ion's own shell, which colour many such crystals, are missing."]}, "run_times": {"this_property": ["HSE06 single point with band energies, 3 runs (92 atoms, 4 k-points, spin-polarised): from 3.5 min (bands at 3 k-points) to 7.8 min (bands at 5 k-points) on 32 vCPUs (Intel Xeon), summing to 18 min.", "PBEsol+U single point, 2 runs (92 atoms, 3 k-points, spin-polarised): 8 to 28 s each on 16 vCPUs (Intel Xeon).", "PBEsol+U search for the lowest filling of the orbitals (92 atoms, 3 k-points, spin-polarised, light settings): 5.7 min on 16 vCPUs (Intel Xeon).", "r²SCAN+U single point with independent-particle optics (92 atoms, 32 k-points, 655 bands, k·p interpolation between the k-points, spin-polarised): 6.0 min on 16 vCPUs (AMD EPYC).", "r²SCAN+U single point with independent-particle optics (92 atoms, 32 k-points, 1 k-point for the optics, 163 empty bands, spin-polarised): 12 min on 16 vCPUs (AMD EPYC).", "Together these used 16 vCPU-hours."]}}